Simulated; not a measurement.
{"formula": "Pd2Cu2Au5", "space_group": "P-1", "property": "relaxed structure and formation energy", "method": {"name": "r²SCAN", "program": "dft", "known_error": "On alloys and other crystals with few anions or none in our tests, it missed measured formation enthalpies by 0.05 eV per atom and volumes by 1.5% on average. Its competing phases and elements may have used any of our builds. Put on one zero, their energies agreed within 0.13 meV per atom in nine of ten, but about one magnetic run in fifty ended in another state."}, "notes": ["A learned potential took the relaxation's first steps, and DFT finished it. No distortion of lower symmetry was looked for, except any that an order of spins or orbitals brings, so the crystal may be unstable against one.", "The values with spin–orbit coupling rest on a further run, with no atom moved. All the others leave it out.", "The hull is built from a list of measured and predicted phases of these elements, in the same method. Most of those were relaxed by a learned potential and then loosely by DFT, which in a few left the potential's cell as it was.", "In our tests the cohesive energies of 22 transition metals missed by 0.4 eV per atom on average, and a compound carries its elements' errors in proportion.", "The states at the Fermi level are averaged over about 0.1 eV.", "A label such as Au1 counts that element's sites, in the structure's order.", "The formation energy is relative to fcc Pd (ferromagnetic in r²SCAN, unlike the real metal; the moments lower that metal by about 10 meV per Pd atom), fcc Cu and fcc Au.", "Our list of phases has no other structure of this formula, so none was compared."], "structure": {"cell": {"a": 4.896, "b": 4.898, "c": 7.351, "alpha": 89.56, "beta": 70.61, "gamma": 60.06}, "sites": [["Pd", "2i", 0.1204, 0.7688, 0.3255], ["Cu", "2i", 0.3382, 0.3387, 0.9998], ["Au", "1a", 0, 0, 0], ["Au", "2i", 0.2158, 0.554, 0.6767], ["Au", "2i", 0.4423, 0.1062, 0.3228]], "relaxed_in": "r²SCAN", "before_relaxation": {"source": "a calculated one from the Alexandria database", "space_group": "P-1", "cell": {"a": 4.947, "b": 4.949, "c": 7.45, "alpha": 89.7, "beta": 70.74, "gamma": 60.14}, "sites": [["Pd", "2i", 0.1191, 0.7701, 0.326], ["Cu", "2i", 0.3378, 0.3394, 0.9998], ["Au", "1a", 0, 0, 0], ["Au", "2i", 0.2163, 0.5541, 0.676], ["Au", "2i", 0.4426, 0.1067, 0.3231]]}}, "values": {"formation_energy_eV_per_atom": -0.083, "energy_above_hull_meV_per_atom": 23, "cohesive_energy_eV_per_atom": 3.76, "band_gap_eV": 0.0, "states_at_fermi_level_per_eV_per_atom": 0.28, "unenhanced_sommerfeld_coefficient_mJ_per_K2_per_mol_of_atoms": 0.67, "density_g_per_cm3": 15.56, "volume_Å3_per_atom": 15.71, "magnetic_order": "none", "formation_energy_with_spin_orbit_eV_per_atom": -0.092, "band_gap_with_spin_orbit_eV": 0.0, "states_at_fermi_level_with_spin_orbit_per_eV_per_atom": 0.29, "dimensions_of_bonding": 3, "is_polar": false, "nearest_neighbours_Å": {"Cu–Au": 2.72, "Pd–Cu": 2.73, "Pd–Au": 2.75}, "neighbours": {"Pd": "2 Cu at 2.73 Å, 9 Au at 2.75 to 2.88 Å and 1 Pd at 2.92 Å [cuboctahedron]", "Cu": "7 Au at 2.72 to 2.87 Å, 2 Pd at 2.73 Å and 3 Cu (1 at 2.74, 1 at 2.87 and 1 at 2.88 Å) [cuboctahedron]", "Au1": "2 Pd at 2.75 Å, 4 Au (2 at 2.76 and 2 at 2.77 Å) and 6 Cu (4 at 2.81 and 2 at 2.87 Å) [cuboctahedron]", "Au2": "2 Cu at 2.72 and 2.76 Å, 6 Au at 2.76 to 2.92 Å and 4 Pd at 2.80 to 2.88 Å [cuboctahedron]", "Au3": "2 Cu at 2.72 and 2.75 Å, 6 Au at 2.77 to 2.92 Å and 4 Pd at 2.79 to 2.88 Å [cuboctahedron]"}, "lowest_mixture_of_other_formulas": [{"formula": "PdAu3", "space_group": "P4/mmm", "share_of_atoms": 0.556, "formation_energy_eV_per_atom": -0.094, "structure_is_by_analogy": true}, {"formula": "PdCu3Au2", "space_group": "P4/nmm", "share_of_atoms": 0.333, "formation_energy_eV_per_atom": -0.115, "structure_is_from": "our own calculations"}, {"formula": "PdCu2Au", "space_group": "I4/mmm", "share_of_atoms": 0.111, "formation_energy_eV_per_atom": -0.14, "structure_is_from": "OQMD"}], "energy_above_that_mixture_meV_per_atom": 23}, "notes_on_the_results": {"notes": ["No lower state came from starting with parallel or opposed spins."]}, "run_times": {"relaxation_and_ground_state": ["The learned potential PET-MAD, first guess at the structure, which DFT may not use (9 atoms): 19 s on 4 vCPUs (AMD EPYC).", "r²SCAN single point, 2 runs (9 atoms): 19 s (245 k-points, light settings) and 21 s (75 k-points, spin-polarised) on 4 vCPUs (AMD EPYC).", "r²SCAN single point, 10 runs: from 10 s (9 atoms, 256 k-points, light settings) to 33 s (18 atoms, 128 k-points, spin-polarised, light settings) on 16 vCPUs (AMD EPYC), summing to 3.5 min.", "r²SCAN relaxation (9 atoms, 320 k-points, 6 steps): 18 s on 16 vCPUs (AMD EPYC).", "r²SCAN single point with band energies (9 atoms, 320 k-points, bands at 818 k-points): 36 s on 16 vCPUs (AMD EPYC).", "r²SCAN single point with density of states (9 atoms, 140 k-points, 1,120-point k-mesh for the density of states): 17 s on 16 vCPUs (AMD EPYC).", "r²SCAN+SOC single point with density of states (9 atoms, 140 k-points, 1,120-point k-mesh for the density of states): 77 s on 16 vCPUs (AMD EPYC).", "Together these used 1.7 vCPU-hours."]}}